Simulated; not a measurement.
{"formula": "C15H14BrNO2", "space_group": "P-1", "property": "Bader charges", "method": {"name": "r²SCAN+rVV10, with Bader's analysis of the density", "program": "our DFT code", "known_error": "In our tests on over 100 crystals, our DFT code's and VASP's mean charges of an element differed by 0.01 e in the median, and by about 0.3 e at most, in perchlorates, where our DFT code's match a calculation with all the electrons."}, "notes": ["Sites are numbered by element in the order of the structure's list, and are given only where an element's atoms differ by 0.05 e or more.", "A Bader charge is not an oxidation state: in a salt it's usually smaller, and in an alloy it also counts how the atoms share the space.", "Our own script averages the atoms' charges, and gives any maximum of the density on a bond between two like atoms of a non-metal or metalloid to those atoms.", "The remaining notes are on the crystal's structure and ground state.", "In a crystal of molecules, the gap in r²SCAN+rVV10 was typically 35 to 45% narrower than by G₀W₀ in our tests."], "structure": {"cell": {"a": 4.808, "b": 11.646, "c": 11.618, "alpha": 77.02, "beta": 85.75, "gamma": 85.16}, "sites": [["C", "2i", 0.0555, 0.4394, 0.3221], ["C", "2i", 0.0576, 0.4188, 0.8581], ["C", "2i", 0.0867, 0.5497, 0.2468], ["C", "2i", 0.0792, 0.1319, 0.0871], ["C", "2i", 0.1248, 0.637, 0.7052], ["C", "2i", 0.1956, 0.2412, 0.0064], ["C", "2i", 0.2335, 0.497, 0.8842], ["C", "2i", 0.2702, 0.6056, 0.8077], ["C", "2i", 0.2892, 0.0623, 0.1695], ["C", "2i", 0.32, 0.0648, 0.6779], ["C", "2i", 0.3658, 0.1053, 0.2646], ["C", "2i", 0.3907, 0.6036, 0.3732], ["C", "2i", 0.3885, 0.1095, 0.7722], ["C", "2i", 0.4148, 0.9548, 0.1521], ["C", "2i", 0.4391, 0.9576, 0.6584], ["H", "2i", 0.0089, 0.0776, 0.0309], ["H", "2i", 0.1092, 0.8405, 0.8644], ["H", "2i", 0.1704, 0.4127, 0.4015], ["H", "2i", 0.1927, 0.7144, 0.057], ["H", "2i", 0.1511, 0.7221, 0.6455], ["H", "2i", 0.2421, 0.5855, 0.4501], ["H", "2i", 0.2705, 0.1889, 0.2795], ["H", "2i", 0.2929, 0.1932, 0.7861], ["H", "2i", 0.3385, 0.4717, 0.966], ["H", "2i", 0.3603, 0.9192, 0.0787], ["H", "2i", 0.4085, 0.6651, 0.83], ["H", "2i", 0.3834, 0.9246, 0.5837], ["H", "2i", 0.5007, 0.6808, 0.3757], ["H", "2i", 0.4598, 0.4725, 0.6261], ["O", "2i", 0.2483, 0.6323, 0.2665], ["O", "2i", 0.4425, 0.2621, 0.0054], ["N", "2i", 0.0077, 0.3101, 0.9355], ["Br", "2i", 0.0649, 0.1555, 0.5695]], "relaxed_in": "r²SCAN+rVV10", "starting_structure": "a measured one from the Crystallography Open Database"}, "values": {"mean_charges_e": {"C": 0.18, "H": 0.09, "O": -1.21, "N": -1.35, "Br": -0.11}, "charges_of_unlike_sites_e": {"C1": -0.04, "C2": 0.4, "C3": 0.54, "C4": -0.01, "C5": -0.05, "C6": 1.53, "C7": 0.0, "C8": -0.03, "C9": 0.01, "C10": -0.13, "C11": -0.03, "C12": 0.45, "C13": 0.01, "C14": -0.03, "C15": 0.0, "H1": 0.03, "H2": 0.08, "H3": 0.05, "H4": 0.51, "H5": 0.03, "H6": 0.03, "H7": 0.06, "H8": 0.08, "H9": 0.07, "H10": 0.06, "H11": 0.07, "H12": 0.07, "H13": 0.05, "H14": 0.05, "O1": -1.16, "O2": -1.26}, "mean_basin_volumes_Å3": {"C": 9.9, "H": 6.0, "O": 15.3, "N": 13.1, "Br": 36.0}}, "ground_state": {"method": "r²SCAN+rVV10", "program": "our DFT code", "energy_above_hull_meV_per_atom": 224, "magnetic_order": "none"}, "notes_on_the_results": {"notes": ["The remaining notes are on the crystal's structure and ground state.", "Its volume ends 9% smaller than in the measured structure from which it began. The calculation leaves out thermal and zero-point expansion."]}, "run_times": {"this_property": ["Our DFT code, r²SCAN+rVV10 single point with Bader charges (66 atoms, 72 k-points): 64 s on 16 vCPUs (Intel Xeon)."]}}